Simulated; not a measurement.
{"title": "SbH₃(g) → SbH₂* + H*, at two neighbouring rebonded atoms at a step's foot (bare Si and bare Si) on otherwise H-covered Si(001)-2×1 with rebonded SB steps", "sort": "dissociative adsorption", "process": "epitaxy on Si from the vapour, or its doping, pretreatment or contamination", "equation": "SbH₃(g) → SbH₂* + H*", "surface": "H-covered Si(001)-2×1 with rebonded SB steps: a strip of the top layer, three dimers long, that repeats every eight surface spacings. The steps cross its dimer rows, and the lower terrace's first atoms are bonded to their edges. Each dangling bond bears H, except at the reacting site. The site is two neighbouring rebonded atoms at a step's foot (Si and Si), which are bare. What it costs to uncover a site isn't counted. In the equation, * marks a group on the surface.", "molecules": ["stibine"], "series": [{"series": "dissociative adsorption, as the face changes (reaction: SbH₃(g) → SbH₂* + H*; crystal: Si; cover of the other sites: H)", "what_changes": "the face", "here": "(001)-2×1 with rebonded SB steps, at two neighbouring rebonded atoms at a step's foot (bare Si and bare Si)"}, {"series": "dissociative adsorption, as the reaction changes (crystal: Si; face: (001)-2×1 with rebonded SB steps; cover of the other sites: H; at two neighbouring rebonded atoms at a step's foot (bare Si and bare Si))", "what_changes": "the reaction", "here": "SbH₃(g) → SbH₂* + H*"}, {"series": "dissociative adsorption, as the cover of the other sites changes (reaction: SbH₃(g) → SbH₂* + H*; crystal: Si; face: (001)-2×1 with rebonded SB steps; at two neighbouring rebonded atoms at a step's foot (bare Si and bare Si))", "what_changes": "the cover of the other sites", "here": "H"}, {"series": "dissociative adsorption, as the site changes (reaction: SbH₃(g) → SbH₂* + H*; crystal: Si; face: (001)-2×1 with rebonded SB steps; cover of the other sites: H)", "what_changes": "the site", "here": "at two neighbouring rebonded atoms at a step's foot (bare Si and bare Si)"}], "method": {"slab": "The slab has 7 atomic layers, and was built at the bulk's r²SCAN+rVV10 lattice constants. Its lowest two layers are held, as is the underside's ending of H. The top's reconstruction and cover were chosen, and weren't tested against others. For this record DFT relaxed all but the 128 held atoms of the slab's 294 (Si₂₀₄H₉₀), in a periodic cell of 15.37 by 30.75 Å at 90° (4.73 nm²) that is 25 Å high.", "dft": "Plane-wave PAW DFT in our DFT code, with a cutoff of 510 eV (around which the plane waves fade out), the single k-point (0.25, 0.25), Gaussian smearing of 0.02 eV and a dipole correction. Each gas is one molecule in a box, at the same cutoff. Structures were converged on r²SCAN+rVV10's own forces, to 0.03 eV/Å unless a doubt says otherwise, by our optimiser, in which a learned potential only chooses the next point. Each energy is then a single point with a search for lower electronic states, magnetic ones included. The values in HSE06-D3(BJ), rev-vdW-DF2, RPBE and ωB97M-V are such single points on r²SCAN+rVV10's structures, and not those methods' own minima or saddles. RPBE has no dispersion term, so can put a state that dispersion binds, as it does a large adsorbed molecule, far too high.", "search": "Paths were searched with the potential PET-MAD (PET-MAD-S 1.6, learned from r²SCAN without spin), with D3(BJ) added. From 2 choices of reacting atoms it relaxed 119 poses with the bonds half made, tried to climb from 17 of them to saddles, and drove the bonds from 10 other starts, and found 15 paths, repeats included. One of the lowest paths was then tried in DFT. A lower path, or another reaction altogether, may exist. Any barrier between the gas and the path's start wasn't searched for in DFT.", "zero_point_terms": "They are harmonic, from the vibrations of 11 atoms at and around the reacting bonds, with all the others held. Each is for r²SCAN+rVV10's own states, and needn't suit a method whose value is between others."}, "known_errors": ["This sort of step missed our check against measurements. Against 3 measured activation energies of hydrides' and HCl's sticking on Si(001) and Ge(001), with zero-point terms added and the lowest of our mechanisms for each, r²SCAN+rVV10 was off by 0.33 eV on average (98% of their mean size), and too low in each. On the same structures the error was 0.26 eV (77%) in HSE06-D3(BJ), 0.21 eV (62%) in rev-vdW-DF2, 0.19 eV (57%) in RPBE. An apparent activation energy of sticking is only a rough measure of the saddle's energy from the gas.", "In 94 random steps of this kind, a second search with two to four times the tries found a path more than 0.1 eV lower, or one with no barrier, in 6, where barriers averaged 1.0 eV. Six slower ones hadn't ended, and neither search can find a mechanism that wasn't among its routes.", "On our structures, mostly of non-metals, VASP's single points repeated 133 of r²SCAN+rVV10's barriers to 0.008 eV on average (1% of their mean size), and 159 reaction energies to 0.012 eV (1%). A finer k-mesh moved such values by under 0.01 eV on average (under 1%), and by 0.17 eV at most.", "Energies are electronic ones, extrapolated to no smearing, with no zero-point, thermal or entropy terms and no spin–orbit coupling. They hold for this slab and coverage, and the slab's size wasn't varied for this case."], "reacting_bonds": {"site_and_mechanism": "SbH₂ goes to a surface Si atom and H to the other", "bonds_to_form": ["Sb295–Si24", "H296–Si23"], "bonds_to_break": ["Sb295–H296"]}, "outcome": "No barrier was found along this path. DFT followed it downhill to the reacted state. It starts 0.16 eV below the reactants apart, with the gas's nearest atom 3.1 Å from one of the surface's.", "values": [{"quantity": "barrier from the path's start to its end", "definition": "No saddle was found, in r²SCAN+rVV10. The other methods didn't test that.", "eV": {"r²SCAN+rVV10": 0.0}}, {"quantity": "reaction energy", "definition": "The energy of the path's end less that of the reactants apart. It's negative where the step releases energy. The product is the minimum in which this path ends, and may not be the lowest.", "eV": {"r²SCAN+rVV10": -2.86, "HSE06-D3(BJ)": -3.04, "rev-vdW-DF2": -2.83, "RPBE": -2.38, "ωB97M-V": -3.21}, "agreement": "The slab's 4 methods with dispersion agree on the sign, and span 0.38 eV, or 13% of r²SCAN+rVV10's value. RPBE, without dispersion, has the same sign as r²SCAN+rVV10.", "zero_point_term_to_add_eV": {"r²SCAN+rVV10": 0.08}}], "states": {"about": "All of these are r²SCAN+rVV10's, unless a key names another method. An atom's number is its place in the cell, and a bonded neighbour is any atom within about 1.3 times the sum of the covalent radii, which at a saddle can be a mere contact. Energies count from the surface before the step, with any arriving gas far away. Stiff vibrations are the harmonic ones above 1300 cm⁻¹, of the atoms around the reacting bonds alone. Bader's charges are left out where their basins were doubtful, and on a slab with covalent bonds between like atoms, where their signs can mislead. Löwdin's are on another scale, and are too positive by the electrons that their orbitals miss, as their mean shows. Atoms' moments are Hirshfeld's. A slab's gap and edges are those of the whole thin slab at its k-points, surface states and underside included, so they aren't the material's own. Those points omit Γ, so they can overstate even the slab's gap, and serve only to compare states. Where a molecule has no bound empty level, its LUMO is a state of its box. The dipole is the whole cell's, and is positive where its positive end is on top.", "in_order": [{"state": "the surface before the step", "is": "a minimum", "bonded_neighbours_Å": {"Si23": "Si55 2.37, Si54 2.38, Si27 2.50", "Si24": "Si55 2.37, Si56 2.38, Si28 2.50"}, "loewdin_charges_e": {"Si23": 0.04, "Si24": 0.04, "mean of all atoms": 0.04}, "moments_muB": {"cell": 0.0, "Si24": -0.59, "Si23": 0.59}, "gap_eV": {"r²SCAN+rVV10": 1.2, "HSE06-D3(BJ)": 1.56}, "band_edges_from_the_vacuum_eV": {"r²SCAN+rVV10": {"highest_filled": -5.09, "lowest_empty": -3.89}, "HSE06-D3(BJ)": {"highest_filled": -5.27, "lowest_empty": -3.71}}, "dipole_e_Å": 0.45}, {"state": "the arriving gas", "is": "a molecule of SbH₃", "lengths_Å": {"Sb295–H296": 1.71}, "stiff_vibrations_per_cm": [1952, 1958, 1958], "bonded_neighbours_Å": {"Sb295": "H298 1.71, H297 1.71, H296 1.71", "H296": "Sb295 1.71"}, "loewdin_charges_e": {"Sb295": 0.31, "H296": -0.06, "mean of all atoms": 0.04}, "homo_lumo_gap_eV": {"r²SCAN+rVV10": 6.06, "HSE06-D3(BJ)": 6.45}}, {"state": "the path's start", "is": "no minimum, but the point from which DFT's free relaxation began, as the potential's search placed it", "energy_eV": -0.16, "lengths_Å": {"Sb295–Si24": 4.68, "H296–Si23": 3.08, "Sb295–H296": 1.72}}, {"state": "the path's end", "is": "a minimum", "energy_eV": -2.86, "lengths_Å": {"Sb295–Si24": 2.59, "H296–Si23": 1.49, "Sb295–H296": 4.12}, "stiff_vibrations_per_cm": [1919, 1929, 2157], "bonded_neighbours_Å": {"Si23": "H296 1.49, Si55 2.38, Si54 2.40, Si27 2.51", "Si24": "Si55 2.39, Si56 2.40, Si28 2.51, Sb295 2.59", "Sb295": "H297 1.71, H298 1.72, Si24 2.59", "H296": "Si23 1.49"}, "loewdin_charges_e": {"Si23": 0.17, "Si24": 0.04, "Sb295": 0.24, "H296": -0.05, "mean of all atoms": 0.04}, "gap_eV": {"r²SCAN+rVV10": 1.42, "HSE06-D3(BJ)": 1.85}, "dipole_e_Å": 0.49}]}, "structures": {"about": "Positions in Å of the reacting groups and the atoms that hold them, with the vacuum along +z. The slab is periodic in its plane, so two bonded atoms may be printed a cell apart. The minima and saddles are r²SCAN+rVV10's.", "the path's start": "Si23 7.70 10.65 13.71; Si24 11.51 10.65 13.71; Si27 7.75 13.15 13.56; Si28 11.47 13.15 13.57; Si54 5.76 9.87 12.56; Si55 9.61 9.82 12.55; Si56 13.45 9.87 12.56; Sb295 9.64 10.69 17.99; H296 8.67 10.32 16.61; H297 8.51 9.93 19.03; H298 10.50 9.22 17.81", "the path's end": "Si23 7.71 10.63 13.74; Si24 11.51 10.63 13.74; Si27 7.75 13.13 13.57; Si28 11.47 13.13 13.56; Si54 5.77 9.88 12.56; Si55 9.61 9.85 12.53; Si56 13.45 9.88 12.55; Sb295 11.68 9.76 16.18; H296 7.71 10.14 15.15; H297 10.01 10.00 16.46; H298 11.40 8.15 15.65"}, "run_times": ["relaxations with the learned potential PET-MAD and D3(BJ) (294 atoms): 71 s on 8 vCPUs (AMD EPYC).", "r²SCAN+rVV10 relaxation in our DFT code, with the learned potential PET-MAD choosing the steps, 7 runs (294 to 298 atoms): 147 to 2,001 s each on 16 vCPUs (AMD EPYC, Intel Xeon).", "a run of our DFT code that needed more memory, 16 runs (294 to 298 atoms): 147 to 1,237 s each on 16 vCPUs (AMD EPYC, Intel Xeon).", "r²SCAN+rVV10 single point in our DFT code, with a search for lower electronic states, 11 runs (294 to 298 atoms): 301 to 1,332 s each on 32 vCPUs (AMD EPYC, Intel Xeon).", "search for the step's paths with the learned potential PET-MAD and D3(BJ) (298 atoms): 3,428 s on 16 vCPUs (Intel Xeon).", "r²SCAN+rVV10 relaxation of a molecule in our DFT code, with the learned potential PET-MAD choosing the steps (4 atoms): 17 s on 8 vCPUs (AMD EPYC).", "r²SCAN+rVV10 single point of a molecule in our DFT code, with a search for lower electronic states (4 atoms): 16 s on 8 vCPUs (AMD EPYC).", "r²SCAN+rVV10 search for saddles and their ends in our DFT code, with the learned potential PET-MAD choosing the steps (298 atoms): 3,176 s on 16 vCPUs (AMD EPYC).", "r²SCAN+rVV10 relaxation in our DFT code, with the learned potential PET-MAD choosing the steps, 3 runs (298 atoms): 361 to 2,143 s each on 32 vCPUs (AMD EPYC).", "rev-vdW-DF2 single point of a molecule in our DFT code, with a search for lower electronic states (4 atoms): 13 s on 8 vCPUs (AMD EPYC).", "RPBE single point of a molecule in our DFT code, with a search for lower electronic states (4 atoms): 8 s on 8 vCPUs (AMD EPYC).", "HSE06-D3(BJ) single point of a molecule in our DFT code, with a search for lower electronic states (4 atoms): 15 s on 8 vCPUs (AMD EPYC).", "ωB97M-V single point of a molecule in our DFT code, with a search for lower electronic states (4 atoms): 74 s on 8 vCPUs (Intel Xeon).", "rev-vdW-DF2 single point in our DFT code, with a search for lower electronic states, 2 runs (294 to 298 atoms): 162 to 193 s each on 32 vCPUs (AMD EPYC).", "RPBE single point in our DFT code, with a search for lower electronic states, 2 runs (294 to 298 atoms): 296 to 319 s each on 16 vCPUs (AMD EPYC).", "HSE06-D3(BJ) single point in our DFT code, with a search for lower electronic states, 2 runs (294 to 298 atoms): 47 to 50 s each on one H200.", "ωB97M-V single point in our DFT code, with a search for lower electronic states, 2 runs (294 to 298 atoms): 215 to 289 s each on one H200.", "r²SCAN+rVV10 force constants by finite differences in our DFT code, 2 runs (294 to 298 atoms): 3,244 to 4,461 s each on 16 vCPUs (AMD EPYC).", "r²SCAN+rVV10 force constants by finite differences in our DFT code (4 atoms): 52 s on 8 vCPUs (AMD EPYC)."]}